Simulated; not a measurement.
{"formula": "SOF2", "space_group": "P2_1/c", "property": "Bader charges", "method": {"name": "r²SCAN+rVV10, with Bader's analysis of the density", "program": "our DFT code", "known_error": "In our tests on over 100 crystals, our DFT code's and VASP's mean charges of an element differed by 0.01 e in the median, and by about 0.3 e at most, in perchlorates, where our DFT code's match a calculation with all the electrons."}, "notes": ["A Bader charge is not an oxidation state: in a salt it's usually smaller, and in an alloy it also counts how the atoms share the space.", "Our own script averages the atoms' charges, and gives any maximum of the density on a bond between two like atoms of a non-metal or metalloid to those atoms.", "The remaining notes are on the crystal's structure and ground state.", "In a crystal of molecules, the gap in r²SCAN+rVV10 was typically 35 to 45% narrower than by G₀W₀ in our tests."], "values": {"mean_charges_e": {"S": 2.69, "O": -1.32, "F": -0.69}, "mean_basin_volumes_Å3": {"S": 11.6, "O": 17.0, "F": 15.3}}, "structure": {"cell": {"a": 5.146, "b": 6.689, "c": 13.97, "beta": 98.48}, "sites": [["S", "4e", 0.0393, 0.2352, 0.347], ["S", "4e", 0.4473, 0.1688, 0.1345], ["O", "4e", 0.0083, 0.7044, 0.2556], ["O", "4e", 0.4692, 0.5315, 0.6709], ["F", "4e", 0.1654, 0.5934, 0.11], ["F", "4e", 0.1828, 0.1696, 0.0575], ["F", "4e", 0.2819, 0.0928, 0.3855], ["F", "4e", 0.3698, 0.6767, 0.4486]], "relaxed_in": "r²SCAN+rVV10", "starting_structure": "a calculated one from the Materials Project"}, "ground_state": {"method": "r²SCAN+rVV10", "program": "our DFT code", "energy_above_hull_meV_per_atom": 0, "magnetic_order": "none"}, "notes_on_the_results": {"notes": ["The remaining notes are on the crystal's structure and ground state.", "An estimate puts this formula's other structure higher. It rests on a stored DFT result in our DFT code's r²SCAN+D4, shifted by a fit to the scale of our DFT code's r²SCAN+rVV10. Only the shift depends on a structure that a learned potential relaxed."]}, "run_times": {"this_property": ["Our DFT code, r²SCAN+rVV10 single point with Bader charges (32 atoms, 84 k-points): 23 s on 16 vCPUs (AMD EPYC)."]}}